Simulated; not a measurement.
{"series": "HfO2 with n Se on anion sites, in a cell of 32 formula units, stress-free", "what_changes": "the number n", "about": "These values are gathered from the members' own records, and the series may have further members that aren't given here. A pair of members is compared in the methods that have both. The methods disagree on it if two put it in opposite orders, each by more than any stated margin, and it's otherwise too close to tell if one is within that margin. Signs are counted likewise. A percentage is null where the mean size is within the margin. Agreement between methods doesn't show that they're right.", "quantities": [{"quantity": "the monoclinic (P2₁/c) phase's energy over the polar phase's, in meV per formula unit", "methods_and_checks": ["DFT, from structures that the learned potential PET-MAD proposed. Each semilocal functional has its own relaxations, and any other method is a single point on those of r²SCAN+rVV10. The nearest checks against measurements follow, for r²SCAN+rVV10. The tetragonal phase's energy over the monoclinic's at 0 K, against the heats of that change in hot HfO2 and ZrO2: 28% too high on 2 values (mark 30%); the change is 98% off. This missed our marks. Whether the dopants with which one lab found a high remanent polarisation (Y, La, Sr, Ba, Nd, Sm and Er) favour polar over monoclinic HfO2, at 6.25%, more than those with a low one (Al, Ga, In, Mg, Co and Ni): 42 of 42 pairs go the right way. This met our marks. The order within either group wasn't tested. Which way HfO2's phases move with more Y, Sr, Ba, Mg or Ce, against experiment: 5 of 6 go the right way. This met our marks. The wrong one is Mg's."], "members": [{"member": "n = 0 (Hf32O64)", "r²SCAN+rVV10": -44.2, "r²SCAN": -61.7, "PBEsol": -60.8, "LDA": -49.6, "HSE06": -69.3, "RPA@r²SCAN": -45.1}, {"member": "n = 1 (Hf32O63Se)", "r²SCAN+rVV10": -50.8, "r²SCAN": -65.4, "PBEsol": -64.8, "LDA": -55.6, "HSE06": -72.0}, {"member": "n = 2 (Hf32O62Se2)", "r²SCAN+rVV10": -56.1, "r²SCAN": -70.1, "PBEsol": -67.6, "LDA": -59.3, "HSE06": -76.7}, {"member": "n = 4 (Hf32O60Se4)", "note": "The polar phase isn't kept in LDA.", "r²SCAN+rVV10": -50.8, "r²SCAN": -70.2, "PBEsol": -57.7, "HSE06": -78.0}], "agreement": {"margin": 2.0, "all methods": {"on_each_member's_sign": {"agree": 4, "disagree": 0}, "on_each_pair's_order": {"agree": 3, "disagree": 2, "too_close_to_tell": 1}}, "r²SCAN against r²SCAN+rVV10": {"on_each_member's_sign": {"agree": 4, "disagree": 0}, "on_each_pair's_order": {"agree": 4, "disagree": 0, "too_close_to_tell": 2}, "mean_difference": -16.4, "mean_absolute_difference_as_percent_of_the_mean_size": 32.4, "mean_absolute_difference_in_changes_between_members_as_percent_of_their_mean_size": 53.5}, "PBEsol against r²SCAN+rVV10": {"on_each_member's_sign": {"agree": 4, "disagree": 0}, "on_each_pair's_order": {"agree": 4, "disagree": 1, "too_close_to_tell": 1}, "mean_difference": -12.2, "mean_absolute_difference_as_percent_of_the_mean_size": 24.3, "mean_absolute_difference_in_changes_between_members_as_percent_of_their_mean_size": 88.5}, "HSE06 against r²SCAN+rVV10": {"on_each_member's_sign": {"agree": 4, "disagree": 0}, "on_each_pair's_order": {"agree": 4, "disagree": 0, "too_close_to_tell": 2}, "mean_difference": -23.5, "mean_absolute_difference_as_percent_of_the_mean_size": 46.6, "mean_absolute_difference_in_changes_between_members_as_percent_of_their_mean_size": 66.4}, "LDA against r²SCAN+rVV10": {"on_each_member's_sign": {"agree": 3, "disagree": 0}, "on_each_pair's_order": {"agree": 3, "disagree": 0}, "mean_difference": -4.47, "mean_absolute_difference_as_percent_of_the_mean_size": 8.9, "mean_absolute_difference_in_changes_between_members_as_percent_of_their_mean_size": 18.5}}}, {"quantity": "the tetragonal (P4₂/nmc) phase's energy over the polar phase's, in meV per formula unit", "methods_and_checks": ["DFT, from structures that the learned potential PET-MAD proposed. Each semilocal functional has its own relaxations, and any other method is a single point on those of r²SCAN+rVV10. The nearest checks against measurements follow, for r²SCAN+rVV10. The tetragonal phase's energy over the monoclinic's at 0 K, against the heats of that change in hot HfO2 and ZrO2: 28% too high on 2 values (mark 30%); the change is 98% off. This missed our marks. Whether the dopants with which one lab found a high remanent polarisation (Y, La, Sr, Ba, Nd, Sm and Er) favour polar over monoclinic HfO2, at 6.25%, more than those with a low one (Al, Ga, In, Mg, Co and Ni): 42 of 42 pairs go the right way. This met our marks. The order within either group wasn't tested. Which way HfO2's phases move with more Y, Sr, Ba, Mg or Ce, against experiment: 5 of 6 go the right way. This met our marks. The wrong one is Mg's."], "members": [{"member": "n = 0 (Hf32O64)", "r²SCAN+rVV10": 81.3, "r²SCAN": 82.7, "PBEsol": 75.3, "LDA": 68.3, "HSE06": 77.2, "RPA@r²SCAN": 74.4}, {"member": "n = 1 (Hf32O63Se)", "note": "Its own record lists a doubt. The cell that is listed as tetragonal is so only on average. It has distorted with the cell's own period, and only 47% of the Hf and Zr that could have eight bonds keep them. An undistorted tetragonal phase would lie higher.", "r²SCAN+rVV10": 71.6, "r²SCAN": 60.1, "PBEsol": 62.3, "LDA": 70.2, "HSE06": 55.6}, {"member": "n = 2 (Hf32O62Se2)", "note": "Its own record lists a doubt. The cell that is listed as tetragonal is so only on average. It has distorted with the cell's own period, and only 38% of the Hf and Zr that could have eight bonds keep them. An undistorted tetragonal phase would lie higher.", "r²SCAN+rVV10": 45.3, "r²SCAN": 33.2, "PBEsol": 37.7, "LDA": 44.2, "HSE06": 32.6}, {"member": "n = 4 (Hf32O60Se4)", "note": "No value, as the tetragonal phase distorted past our own limits for counting it as that phase."}], "agreement": {"margin": 2.0, "all methods": {"on_each_member's_sign": {"agree": 3, "disagree": 0}, "on_each_pair's_order": {"agree": 2, "disagree": 0, "too_close_to_tell": 1}}, "r²SCAN against r²SCAN+rVV10": {"on_each_member's_sign": {"agree": 3, "disagree": 0}, "on_each_pair's_order": {"agree": 3, "disagree": 0}, "mean_difference": -7.4, "mean_absolute_difference_as_percent_of_the_mean_size": 12.6, "mean_absolute_difference_in_changes_between_members_as_percent_of_their_mean_size": 37.5}, "PBEsol against r²SCAN+rVV10": {"on_each_member's_sign": {"agree": 3, "disagree": 0}, "on_each_pair's_order": {"agree": 3, "disagree": 0}, "mean_difference": -7.63, "mean_absolute_difference_as_percent_of_the_mean_size": 11.6, "mean_absolute_difference_in_changes_between_members_as_percent_of_their_mean_size": 9.2}, "LDA against r²SCAN+rVV10": {"on_each_member's_sign": {"agree": 3, "disagree": 0}, "on_each_pair's_order": {"agree": 2, "disagree": 0, "too_close_to_tell": 1}, "mean_difference": -5.17, "mean_absolute_difference_as_percent_of_the_mean_size": 7.8, "mean_absolute_difference_in_changes_between_members_as_percent_of_their_mean_size": 33.1}, "HSE06 against r²SCAN+rVV10": {"on_each_member's_sign": {"agree": 3, "disagree": 0}, "on_each_pair's_order": {"agree": 3, "disagree": 0}, "mean_difference": -10.9, "mean_absolute_difference_as_percent_of_the_mean_size": 16.5, "mean_absolute_difference_in_changes_between_members_as_percent_of_their_mean_size": 33.1}}}, {"quantity": "the polar phase's gap, in eV", "methods_and_checks": ["DFT, from structures that the learned potential PET-MAD proposed. Each semilocal functional has its own relaxations, and any other method is a single point on those of r²SCAN+rVV10. The gap counts a defect's level. The nearest checks against measurements follow. The HSE06 gap, against a film of Hf0.5Zr0.5O2: 6% too high on 1 value (mark 10%). This met our marks."], "members": [{"member": "n = 0 (Hf32O64)", "r²SCAN+rVV10": 4.98, "r²SCAN": 4.98, "PBEsol": 4.38, "LDA": 4.37, "HSE06": 6.14, "G₀W₀@r²SCAN": 6.47}, {"member": "n = 1 (Hf32O63Se)", "r²SCAN+rVV10": 3.7, "r²SCAN": 3.7, "PBEsol": 3.18, "LDA": 3.1, "HSE06": 4.59}, {"member": "n = 2 (Hf32O62Se2)", "r²SCAN+rVV10": 2.79, "r²SCAN": 2.81, "PBEsol": 2.32, "LDA": 2.22, "HSE06": 3.57}, {"member": "n = 4 (Hf32O60Se4)", "note": "The polar phase isn't kept in LDA.", "r²SCAN+rVV10": 2.65, "r²SCAN": 2.67, "PBEsol": 2.22, "HSE06": 3.39}], "agreement": {"margin": 0.03, "all methods": {"on_each_member's_sign": {"agree": 4, "disagree": 0}, "on_each_pair's_order": {"agree": 6, "disagree": 0}}, "r²SCAN against r²SCAN+rVV10": {"on_each_member's_sign": {"agree": 4, "disagree": 0}, "on_each_pair's_order": {"agree": 6, "disagree": 0}, "mean_difference": 0.01, "mean_absolute_difference_as_percent_of_the_mean_size": 0.3, "mean_absolute_difference_in_changes_between_members_as_percent_of_their_mean_size": 1.0}, "PBEsol against r²SCAN+rVV10": {"on_each_member's_sign": {"agree": 4, "disagree": 0}, "on_each_pair's_order": {"agree": 6, "disagree": 0}, "mean_difference": -0.505, "mean_absolute_difference_as_percent_of_the_mean_size": 14.3, "mean_absolute_difference_in_changes_between_members_as_percent_of_their_mean_size": 7.1}, "HSE06 against r²SCAN+rVV10": {"on_each_member's_sign": {"agree": 4, "disagree": 0}, "on_each_pair's_order": {"agree": 6, "disagree": 0}, "mean_difference": 0.892, "mean_absolute_difference_as_percent_of_the_mean_size": 25.3, "mean_absolute_difference_in_changes_between_members_as_percent_of_their_mean_size": 17.3}, "LDA against r²SCAN+rVV10": {"on_each_member's_sign": {"agree": 3, "disagree": 0}, "on_each_pair's_order": {"agree": 3, "disagree": 0}, "mean_difference": -0.593, "mean_absolute_difference_as_percent_of_the_mean_size": 15.5, "mean_absolute_difference_in_changes_between_members_as_percent_of_their_mean_size": 1.8}}}, {"quantity": "the barrier to uniform reversal by the tetragonal structure, in meV per formula unit", "methods_and_checks": ["DFT, from structures that the learned potential PET-MAD proposed. Each semilocal functional has its own relaxations, and any other method is a single point on those of r²SCAN+rVV10. A barrier is its top over the starting state, so it leaves out the larger climb from any lower structure on the way. Barriers have no measured values. The nearest checks against measurements follow, for r²SCAN+rVV10. The steepest slope of a uniform reversal's energy against its polarisation, on the route where it's least, against the coercive fields along c of (111) HfO2 films with Ce, Y or Zr: 7.7 times as large on 5 values (mark 50%). This missed our marks. Films switch by nuclei and moving walls."], "members": [{"member": "n = 0 (Hf32O64)", "r²SCAN+rVV10": 85.6, "r²SCAN": 84.6, "PBEsol": 79.8, "LDA": 78.9, "HSE06": 80.2, "RPA@r²SCAN": 83.9}, {"member": "n = 1 (Hf32O63Se)", "r²SCAN+rVV10": 104.4, "r²SCAN": 99.4, "PBEsol": 98.5, "LDA": 99.7, "HSE06": 95.6}, {"member": "n = 2 (Hf32O62Se2)", "note": "Its own record lists a doubt. In r²SCAN the band by the tetragonal structure settled on another way than in r²SCAN+rVV10, so its top (95.4 meV per formula unit) isn't counted as this route's barrier.", "r²SCAN+rVV10": 109.9, "PBEsol": 100.9, "LDA": 110.0, "HSE06": 91.0}, {"member": "n = 4 (Hf32O60Se4)", "note": "The polar phase isn't kept in LDA.", "r²SCAN+rVV10": 135.2, "r²SCAN": 108.1, "PBEsol": 121.0, "HSE06": 99.5}], "agreement": {"margin": 2.0, "all methods": {"on_each_member's_sign": {"agree": 4, "disagree": 0}, "on_each_pair's_order": {"agree": 5, "disagree": 1}}, "PBEsol against r²SCAN+rVV10": {"on_each_member's_sign": {"agree": 4, "disagree": 0}, "on_each_pair's_order": {"agree": 6, "disagree": 0}, "mean_difference": -8.72, "mean_absolute_difference_as_percent_of_the_mean_size": 8.0, "mean_absolute_difference_in_changes_between_members_as_percent_of_their_mean_size": 18.3}, "HSE06 against r²SCAN+rVV10": {"on_each_member's_sign": {"agree": 4, "disagree": 0}, "on_each_pair's_order": {"agree": 5, "disagree": 1}, "mean_difference": -17.2, "mean_absolute_difference_as_percent_of_the_mean_size": 15.8, "mean_absolute_difference_in_changes_between_members_as_percent_of_their_mean_size": 65.5}, "r²SCAN against r²SCAN+rVV10": {"on_each_member's_sign": {"agree": 3, "disagree": 0}, "on_each_pair's_order": {"agree": 3, "disagree": 0}, "mean_difference": -11.0, "mean_absolute_difference_as_percent_of_the_mean_size": 10.2, "mean_absolute_difference_in_changes_between_members_as_percent_of_their_mean_size": 52.6}, "LDA against r²SCAN+rVV10": {"on_each_member's_sign": {"agree": 3, "disagree": 0}, "on_each_pair's_order": {"agree": 3, "disagree": 0}, "mean_difference": -3.77, "mean_absolute_difference_as_percent_of_the_mean_size": 3.8, "mean_absolute_difference_in_changes_between_members_as_percent_of_their_mean_size": 28.0}}}, {"quantity": "the barrier to uniform reversal across the cation planes, in meV per formula unit", "methods_and_checks": ["DFT, from structures that the learned potential PET-MAD proposed. Each semilocal functional has its own relaxations, and any other method is a single point on those of r²SCAN+rVV10. A barrier is its top over the starting state, so it leaves out the larger climb from any lower structure on the way. Barriers have no measured values. The nearest checks against measurements follow, for r²SCAN+rVV10. The steepest slope of a uniform reversal's energy against its polarisation, on the route where it's least, against the coercive fields along c of (111) HfO2 films with Ce, Y or Zr: 7.7 times as large on 5 values (mark 50%). This missed our marks. Films switch by nuclei and moving walls."], "members": [{"member": "n = 0 (Hf32O64)", "r²SCAN+rVV10": 167.7, "r²SCAN": 182.0, "PBEsol": 170.5, "LDA": 166.2, "HSE06": 200.1, "RPA@r²SCAN": 180.2}, {"member": "n = 1 (Hf32O63Se)", "r²SCAN+rVV10": 142.4, "r²SCAN": 154.0, "PBEsol": 144.8, "LDA": 142.4, "HSE06": 169.7}, {"member": "n = 2 (Hf32O62Se2)", "r²SCAN+rVV10": 105.6, "r²SCAN": 113.4, "PBEsol": 107.5, "LDA": 107.0, "HSE06": 125.6}, {"member": "n = 4 (Hf32O60Se4)", "note": "The polar phase isn't kept in LDA.", "r²SCAN+rVV10": 80.3, "r²SCAN": 80.6, "PBEsol": 76.1, "HSE06": 94.2}], "agreement": {"margin": 2.0, "all methods": {"on_each_member's_sign": {"agree": 4, "disagree": 0}, "on_each_pair's_order": {"agree": 6, "disagree": 0}}, "r²SCAN against r²SCAN+rVV10": {"on_each_member's_sign": {"agree": 4, "disagree": 0}, "on_each_pair's_order": {"agree": 6, "disagree": 0}, "mean_difference": 8.5, "mean_absolute_difference_as_percent_of_the_mean_size": 6.9, "mean_absolute_difference_in_changes_between_members_as_percent_of_their_mean_size": 15.3}, "PBEsol against r²SCAN+rVV10": {"on_each_member's_sign": {"agree": 4, "disagree": 0}, "on_each_pair's_order": {"agree": 6, "disagree": 0}, "mean_difference": 0.725, "mean_absolute_difference_as_percent_of_the_mean_size": 2.3, "mean_absolute_difference_in_changes_between_members_as_percent_of_their_mean_size": 7.2}, "HSE06 against r²SCAN+rVV10": {"on_each_member's_sign": {"agree": 4, "disagree": 0}, "on_each_pair's_order": {"agree": 6, "disagree": 0}, "mean_difference": 23.4, "mean_absolute_difference_as_percent_of_the_mean_size": 18.9, "mean_absolute_difference_in_changes_between_members_as_percent_of_their_mean_size": 21.0}, "LDA against r²SCAN+rVV10": {"on_each_member's_sign": {"agree": 3, "disagree": 0}, "on_each_pair's_order": {"agree": 3, "disagree": 0}, "mean_difference": -0.0333, "mean_absolute_difference_as_percent_of_the_mean_size": 0.7, "mean_absolute_difference_in_changes_between_members_as_percent_of_their_mean_size": 4.7}}}, {"quantity": "the barrier on the lowest free path found, in meV per formula unit", "methods_and_checks": ["DFT, from structures that the learned potential PET-MAD proposed. Each semilocal functional has its own relaxations, and any other method is a single point on those of r²SCAN+rVV10. A barrier is its top over the starting state, so it leaves out the larger climb from any lower structure on the way. On a free path the rows of atoms needn't reverse in step, so its barrier depends on the cell's size. The main method is r²SCAN+rVV10. The other methods have only the saddle that is highest in the main one. Barriers have no measured values. The nearest checks against measurements follow, for r²SCAN+rVV10. The steepest slope of a uniform reversal's energy against its polarisation, on the route where it's least, against the coercive fields along c of (111) HfO2 films with Ce, Y or Zr: 7.7 times as large on 5 values (mark 50%). This missed our marks. Films switch by nuclei and moving walls."], "members": [{"member": "n = 0 (Hf32O64)", "r²SCAN+rVV10": 60.9, "r²SCAN": 65.4, "PBEsol": 60.0, "LDA": 59.7}, {"member": "n = 1 (Hf32O63Se)", "r²SCAN+rVV10": 44.9, "r²SCAN": 45.1, "PBEsol": 41.4, "LDA": 43.8}, {"member": "n = 2 (Hf32O62Se2)", "note": "Its own record lists a doubt. In PET-MAD the free path passes through a structure 43 meV per formula unit below both polar states. The barrier that is given counts from the start, and the climb out of that structure is larger.", "r²SCAN+rVV10": 30.3, "r²SCAN": 28.9, "PBEsol": 26.4, "LDA": 29.3, "HSE06": 30.6}, {"member": "n = 4 (Hf32O60Se4)", "note": "The polar phase isn't kept in LDA. Not every route had a reversed state to search towards. Its own record lists a doubt. In PET-MAD the free path passes through a structure 60 meV per formula unit below both polar states. The barrier that is given counts from the start, and the climb out of that structure is larger.", "r²SCAN+rVV10": 5.1, "r²SCAN": 5.8, "PBEsol": 5.4, "HSE06": 7.6}]}, {"quantity": "the polarisation that reverses by the tetragonal structure, in μC/cm²", "methods_and_checks": ["DFT, from structures that the learned potential PET-MAD proposed. Each semilocal functional has its own relaxations, and any other method is a single point on those of r²SCAN+rVV10. The nearest checks against measurements follow, for r²SCAN+rVV10. The polarisation by the tetragonal route, against spontaneous ones inferred from Y-doped HfO2 films: 12% off on 3 values (mark 20%). This met our marks. That polarisation, against √3 times the remanent one of (111) HfO2 films with Ce, Y or Zr: 2.1 times as large on 5 values (mark 20%); the changes are 46% off; 2 of 2 go the right way. This missed our marks. A remanent value counts only the part of a film that is polar and switches."], "members": [{"member": "n = 0 (Hf32O64)", "r²SCAN+rVV10": 53.9, "r²SCAN": 52.2, "PBEsol": 54.4, "LDA": 56.9}, {"member": "n = 1 (Hf32O63Se)", "r²SCAN+rVV10": 56.0, "r²SCAN": 53.9, "PBEsol": 56.3, "LDA": 58.8}, {"member": "n = 2 (Hf32O62Se2)", "r²SCAN+rVV10": 61.5, "r²SCAN": 59.3, "PBEsol": 61.3, "LDA": 63.9}, {"member": "n = 4 (Hf32O60Se4)", "note": "The polar phase isn't kept in LDA.", "r²SCAN+rVV10": 67.1, "r²SCAN": 65.4, "PBEsol": 67.4}], "agreement": {"margin": 0.3, "all methods": {"on_each_member's_sign": {"agree": 4, "disagree": 0}, "on_each_pair's_order": {"agree": 6, "disagree": 0}}, "r²SCAN against r²SCAN+rVV10": {"on_each_member's_sign": {"agree": 4, "disagree": 0}, "on_each_pair's_order": {"agree": 6, "disagree": 0}, "mean_difference": -1.92, "mean_absolute_difference_as_percent_of_the_mean_size": 3.2, "mean_absolute_difference_in_changes_between_members_as_percent_of_their_mean_size": 4.2}, "PBEsol against r²SCAN+rVV10": {"on_each_member's_sign": {"agree": 4, "disagree": 0}, "on_each_pair's_order": {"agree": 6, "disagree": 0}, "mean_difference": 0.225, "mean_absolute_difference_as_percent_of_the_mean_size": 0.5, "mean_absolute_difference_in_changes_between_members_as_percent_of_their_mean_size": 4.7}, "LDA against r²SCAN+rVV10": {"on_each_member's_sign": {"agree": 3, "disagree": 0}, "on_each_pair's_order": {"agree": 3, "disagree": 0}, "mean_difference": 2.73, "mean_absolute_difference_as_percent_of_the_mean_size": 4.8, "mean_absolute_difference_in_changes_between_members_as_percent_of_their_mean_size": 7.9}}}, {"quantity": "the polarisation that reverses across the cation planes, in μC/cm²", "methods_and_checks": ["DFT, from structures that the learned potential PET-MAD proposed. Each semilocal functional has its own relaxations, and any other method is a single point on those of r²SCAN+rVV10. The nearest checks against measurements follow, for r²SCAN+rVV10. The polarisation by the tetragonal route, against spontaneous ones inferred from Y-doped HfO2 films: 12% off on 3 values (mark 20%). This met our marks. That polarisation, against √3 times the remanent one of (111) HfO2 films with Ce, Y or Zr: 2.1 times as large on 5 values (mark 20%); the changes are 46% off; 2 of 2 go the right way. This missed our marks. A remanent value counts only the part of a film that is polar and switches."], "members": [{"member": "n = 0 (Hf32O64)", "r²SCAN+rVV10": 68.2, "r²SCAN": 69.3, "PBEsol": 67.7, "LDA": 67.4}, {"member": "n = 1 (Hf32O63Se)", "r²SCAN+rVV10": 64.9, "r²SCAN": 66.4, "PBEsol": 64.7, "LDA": 64.3}, {"member": "n = 2 (Hf32O62Se2)", "r²SCAN+rVV10": 58.5, "r²SCAN": 60.2, "PBEsol": 58.8, "LDA": 58.3}, {"member": "n = 4 (Hf32O60Se4)", "note": "The polar phase isn't kept in LDA.", "r²SCAN+rVV10": 50.4, "r²SCAN": 51.5, "PBEsol": 50.2}], "agreement": {"margin": 0.3, "all methods": {"on_each_member's_sign": {"agree": 4, "disagree": 0}, "on_each_pair's_order": {"agree": 6, "disagree": 0}}, "r²SCAN against r²SCAN+rVV10": {"on_each_member's_sign": {"agree": 4, "disagree": 0}, "on_each_pair's_order": {"agree": 6, "disagree": 0}, "mean_difference": 1.35, "mean_absolute_difference_as_percent_of_the_mean_size": 2.2, "mean_absolute_difference_in_changes_between_members_as_percent_of_their_mean_size": 3.7}, "PBEsol against r²SCAN+rVV10": {"on_each_member's_sign": {"agree": 4, "disagree": 0}, "on_each_pair's_order": {"agree": 6, "disagree": 0}, "mean_difference": -0.15, "mean_absolute_difference_as_percent_of_the_mean_size": 0.5, "mean_absolute_difference_in_changes_between_members_as_percent_of_their_mean_size": 4.0}, "LDA against r²SCAN+rVV10": {"on_each_member's_sign": {"agree": 3, "disagree": 0}, "on_each_pair's_order": {"agree": 3, "disagree": 0}, "mean_difference": -0.533, "mean_absolute_difference_as_percent_of_the_mean_size": 0.8, "mean_absolute_difference_in_changes_between_members_as_percent_of_their_mean_size": 6.2}}}]}